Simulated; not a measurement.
{"formula": "TlCr2Cl6", "space_group": "P2_1/m", "property": "electric field gradients and quadrupole couplings", "method": {"name": "r²SCAN+U+rVV10 (U = 1 eV on Cr)", "program": "dft", "known_error": "In our tests on 74 crystals, none a known magnet or with a U, 83 quadrupole couplings lay typically 10% from the measured ones, but small ones can be far off, and in four salts with nearly degenerate d orbitals Fe's Mössbauer splittings were mostly 1.6 to 3 times too large."}, "notes": ["The gradients are for atoms at rest. Vzz is the tensor's principal value of largest size. A coupling is the size of eQVzz/h, for the isotope's tabulated quadrupole moment Q (Stone, IAEA, INDC(NDS)-0833, 2021). A site's number counts its element's sites in the structure's order.", "Spin–orbit coupling is left out, which can move the gradients at and beside Tl. In our tests it moved some heavy elements' by next to nothing, and Bi's in Bi₂Se₃ by over half.", "We haven't compared a gradient at Tl with measurement, so the known error doesn't cover it.", "The gradients are those of the magnetic state, whose order, uneven filling of the orbitals or slight distortion can give a site a gradient or an asymmetry that the structure's symmetry forbids. Where it makes a site's atoms differ, the largest is given. An NQR line leaves out the hyperfine field of that order, which would split it.", "The remaining notes are on the crystal's structure and ground state.", "r²SCAN+U+rVV10 can choose the wrong magnetic order, or give one to a crystal that really has none."], "caution": "Some of these results are doubtful; see the notes after them.", "values": {"sites": {"Tl": {"Vzz_1e21_V_per_m2": -6.44, "asymmetry": 0.49}, "Cr": {"Vzz_1e21_V_per_m2": 4.65, "asymmetry": 0.47, "isotope": "53Cr", "quadrupole_coupling_size_MHz": 16.9, "highest_NQR_line_MHz": 8.74}, "Cl1": {"Vzz_1e21_V_per_m2": -9.25, "asymmetry": 0.13, "Vzz_axis": "at 87° to its shortest bond (to Cr)", "isotope": "35Cl", "quadrupole_coupling_size_MHz": 18.3, "highest_NQR_line_MHz": 9.17}, "Cl2": {"Vzz_1e21_V_per_m2": -11.3, "asymmetry": 0.3, "Vzz_axis": "at 90° to its shortest bond (to Cr)", "isotope": "35Cl", "quadrupole_coupling_size_MHz": 22.2, "highest_NQR_line_MHz": 11.3}, "Cl3": {"Vzz_1e21_V_per_m2": -9.94, "asymmetry": 0.96, "Vzz_axis": "at 87° to its shortest bond (to Cr)", "isotope": "35Cl", "quadrupole_coupling_size_MHz": 19.6, "highest_NQR_line_MHz": 11.2}, "Cl4": {"Vzz_1e21_V_per_m2": -10.6, "asymmetry": 0.21, "Vzz_axis": "at 90° to its shortest bond (to Cr)", "isotope": "35Cl", "quadrupole_coupling_size_MHz": 20.9, "highest_NQR_line_MHz": 10.5}}}, "structure": {"cell": {"a": 6.292, "b": 10.887, "c": 6.975, "beta": 90.19}, "sites": [["Tl", "2e", 0.2123, 0.25, 0.49], ["Cr", "4f", 0.2612, 0.5853, 0.9843], ["Cl", "2e", 0.6151, 0.25, 0.2304], ["Cl", "2e", 0.8762, 0.25, 0.8318], ["Cl", "4f", 0.063, 0.0588, 0.1993], ["Cl", "4f", 0.4309, 0.0722, 0.808]], "relaxed_in": "r²SCAN+U+rVV10 (U = 1 eV on Cr)", "starting_structure": "a calculated one from the Alexandria database"}, "ground_state": {"method": "r²SCAN+U+rVV10", "program": "dft", "energy_above_hull_meV_per_atom": 54, "magnetic_order": "ferromagnetic", "kind_of_order_is_decided_in_this_method": false}, "notes_on_the_results": {"notes": ["By Löwdin's projections, Cl2's p orbital along the axis of Vzz holds 1.94 electrons, and the two across it 1.75 each on average; Cl3's p orbital along the axis of Vzz holds 1.94 electrons, and the two across it 1.77 each on average; Cl4's p orbital along the axis of Vzz holds 1.94 electrons, and the two across it 1.76 each on average. These counts move charge from anions to cations, so they compare only between sites with like neighbours, and to about 0.03 electron. In our tests an imbalance of under 0.2 electron followed the gradient poorly.", "At Tl and Cr, a coarser mesh of k-points may change the gradient by up to a quarter, or by 0.04 × 10²¹ V/m² where it is small.", "Where the asymmetry is near 1, Vzz's sign and axis say little.", "The remaining notes are on the crystal's structure and ground state.", "The crystal's relaxation began in space group P-31m with 9 atoms in the primitive cell, and didn't keep that symmetry.", "The magnetic order is undecided, since an order that lay near or below parallel spins in rougher runs has no final run on this structure.", "The electrons with a U may settle in several states, and this is the lowest that a search found in this cell.", "The ground state's Fermi level lies about 0.2 eV above a gap of about 1.4 eV, with 2 electrons between them for every 18 atoms, and about 0.2 eV below a gap of about 0.5 eV, with 2 holes between them for every 18 atoms.", "The crystal comes out as a metal with its U, which suits insulators: a U favours moments, and an order of charges or orbitals that would open a gap can be missed."]}, "run_times": {"this_property": ["r²SCAN+U+rVV10 single point with electric field gradients, 2 runs (36 atoms, spin-polarised): 2.4 min (60 k-points) and 6.1 min (120 k-points) on 16 vCPUs (AMD EPYC).", "r²SCAN+U+rVV10 single point (36 atoms, 96 k-points, spin-polarised): 10 min on 16 vCPUs (AMD EPYC).", "Together these used 4.9 vCPU-hours."]}}